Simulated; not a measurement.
{"formula": "LiMnO2", "space_group": "Pmmn", "property": "electronic permittivity and Born charges", "method": {"name": "HSE06 perturbation theory, with the ions held, on the structure from r²SCAN+U (U = 1.7 eV on Mn), in its magnetic order and averaged over that order's domains", "program": "our DFT code", "known_error": "In our tests of HSE06 on 15 magnetic insulators, beside four in which it gave no value or didn't finish, the electronic permittivity was typically 6% from the measured one, and no crystal's mean error was much over 10%, except in two compounds of Eu, whose values were 20 and 51% too high."}, "notes": ["The indices and the reflectance, at normal incidence, hold well below the gap and above the vibrations, and the polarisability is by Clausius and Mossotti's relation. A single permittivity is a mean over directions, and the single index and the reflectance follow from the mean electronic permittivity. The principal indices are listed lowest first, and the birefringence is their spread.", "Tensors have x along a and y in the plane of a and b, and a Born tensor is that of the atom at its site's listed position, with a row for each direction of the field. An element's sites are numbered in the structure's order.", "The structure's stability wasn't tested in HSE06.", "The remaining notes are on the crystal's structure and ground state.", "A real form can lie above another if it is made at high pressure or temperature. DFT can also misrank two forms, as r²SCAN puts rutile above anatase, and hcp Co above bcc.", "In our tests on oxides, the gap in r²SCAN with a U missed measured ones by 0.5 eV on average, and was about as often too wide as too narrow.", "r²SCAN+U can choose the wrong magnetic order, or give one to a crystal that really has none."], "structure": {"origin_choice": 2, "cell": {"a": 2.81, "b": 4.575, "c": 5.731}, "sites": [["Li", "2a", 0.25, 0.25, 0.1169], ["Mn", "2a", 0.25, 0.25, 0.6354], ["O", "2b", 0.25, 0.75, 0.1402], ["O", "2b", 0.25, 0.75, 0.6]], "relaxed_in": "r²SCAN+U (U = 1.7 eV on Mn)", "starting_structure": "a measured one from the Crystallography Open Database"}, "values": {"electronic_permittivity": 4.33, "refractive_index": 2.08, "principal_refractive_indices": [1.935, 1.969, 2.315], "birefringence": 0.38, "reflectance_below_the_gap": 0.123, "electronic_polarisability_Å3_per_formula_unit": 4.62, "electronic_permittivity_tensor": [[5.36, 0, 0], [0, 3.88, 0], [0, 0, 3.74]], "born_charges_e": [{"site": "Li", "mean": 1.25, "tensor": [[1.11, 0, 0], [0, 1.08, 0], [0, 0, 1.57]]}, {"site": "Mn", "mean": 2.97, "tensor": [[4.35, 0, 0], [0, 2.5, 0], [0, 0, 2.05]]}, {"site": "O1", "mean": -2.09, "tensor": [[-2.9, 0, 0], [0, -1.31, 0], [0, 0, -2.06]]}, {"site": "O2", "mean": -2.13, "tensor": [[-2.55, 0, 0], [0, -2.27, 0], [0, 0, -1.56]]}]}, "ground_state": {"method": "r²SCAN+U", "program": "our DFT code", "energy_above_hull_meV_per_atom": 10, "magnetic_order": "antiferromagnetic"}, "repeats": [{"of": "the electrons' response", "report": ["Electronic permittivity: no result. Without a U, VASP can't be started in the same filling of the magnetic atoms' orbitals."]}], "notes_on_the_results": {"notes": ["The remaining notes are on the crystal's structure and ground state.", "The crystal lies 10 meV per atom above another structure of this formula, one built by analogy with a form of LiDyO₂, in space group P2_1/c."]}, "run_times": {"this_property": ["Our DFT code, HSE06 single point (16 atoms, 32 k-points, spin-polarised): 4.5 min on 16 vCPUs (AMD EPYC).", "Our DFT code, HSE06 DFPT permittivity and Born charges with their ground state (16 atoms, 32 k-points, further k-points of its own for the field's response, spin-polarised): 8.1 min on 16 vCPUs (AMD EPYC).", "Together these used 3.4 vCPU-hours."]}}